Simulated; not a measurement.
{"formula": "Ca3Ga2P4", "space_group": "C2/c", "property": "point defect", "of": {"defect": "P vacancy", "site": ["P", "8f", 0.1539, 0.088, 0.9382]}, "method": {"name": "HSE06 supercell at one k-point, with the atoms held where r²SCAN left them after a search in PBEsol, and corrected for its size", "program": "VASP 6.6.1, with our DFT code for the band gap and the permittivities, and pydefect 0.10.1 for the correction", "known_error": "Seven anion vacancies' levels were 0.5 eV from measured ones on average."}, "notes": ["The remaining notes are on the crystal's structure and ground state.", "The gap in r²SCAN is typically 20 to 30% too narrow, by our tests."], "caution": "Some of these results are doubtful; see the notes after them.", "values": {"host_band_gap_eV": 1.69, "stable_charges": [1, 0, -1], "further_charges_may_be_stable": true, "transition_levels": [{"charges": "+1/0", "above_valence_band_eV": 0.84, "below_conduction_band_eV": 0.84}, {"charges": "0/-1", "above_valence_band_eV": 0.9, "below_conduction_band_eV": 0.79}]}, "structure": {"cell": {"a": 12.619, "b": 9.851, "c": 6.454, "beta": 91.02}, "sites": [["Ca", "4e", 0, 0.1004, 0.25], ["Ca", "8f", 0.1215, 0.3728, 0.9759], ["Ga", "8f", 0.2026, 0.1213, 0.5918], ["P", "8f", 0.1141, 0.3279, 0.4785], ["P", "8f", 0.1539, 0.088, 0.9382]], "relaxed_in": "r²SCAN", "starting_structure": "a calculated one from the Materials Project"}, "ground_state": {"method": "r²SCAN", "program": "our DFT code", "energy_above_hull_meV_per_atom": 0, "magnetic_order": "none"}, "notes_on_the_results": {"notes": ["Charges from +3 to −3 were calculated, in a supercell of 54 atoms whose images lie 9.9 Å apart. There, at one mean-value k-point, away from Γ, VASP relaxed 18 defect structures with PBEsol, and then, with r²SCAN, the best at each charge that the defect held. A relaxation stops, often at its first step in the second functional, once it is predicted to gain under 4 meV more in the first or 8 meV in the second, and that gain is counted. One that runs out of steps may have up to 50 meV left. The size correction (after Kumagai and Oba) uses a static permittivity of 15 to 24 by axis. Of two sites it is on the one that is lowest at a charge of +3, by 0.12 eV in PBEsol. Its other charges were started only there, and on another site its levels may differ.", "VASP then ran HSE06 on seven of the defect's structures and on the perfect cell, with the atoms held. Those are the states that were stable in r²SCAN or might become so, and the hybrid hasn't tested any other charge. The valence-band top is the perfect cell's highest level, moved by r²SCAN's step from its k-point to the true top, and the gap of 1.7 eV is HSE06's by our DFT code.", "As the Fermi level rises through the gap, the defect's charge goes from +1 to 0, then −1. (+1/0) lies 0.84 eV above the valence-band top and 0.84 eV below the conduction-band bottom. (0/−1) lies 0.90 eV above the valence-band top and 0.79 eV below the conduction-band bottom.", "Counting from the valence-band top, the study from r²SCAN's energies, in the same gap, has (+1/0) at 0.73 eV; (0/−1) at 0.85 eV; (−1/−3) at 1.61 eV.", "At a charge of +1, its 2 nearest Ga (at first 2.36 Å away) move about 0.35 Å inwards, and its 2 nearest Ca (at first 2.83 Å away) move about 0.1 Å outwards. At a charge of 0, with one unpaired electron and 49% of the atoms' spin on two Ga, its 2 nearest Ga (at first 2.36 Å away) move about 0.3 Å inwards, and its 2 nearest Ca (at first 2.83 Å away) move by under 0.05 Å on average. At a charge of −1, its 2 nearest Ga (at first 2.36 Å away) move about 0.3 Å inwards, and its 2 nearest Ca (at first 2.83 Å away) move about 0.05 Å inwards.", "The study in r²SCAN has these doubts, which the hybrid hasn't tested. With the Fermi level at the conduction-band bottom, Ga on P's site and a distant vacancy of Ga together cost 1.2 eV less, so there this vacancy may turn into such a pair.", "The charge 0 is stable by only 0.03 eV, which is within this method's error, so it may not be stable at all."]}, "run_times": {"this_property": ["Our DFT code, r²SCAN single point (18 atoms, 24 k-points): 9 s on 4 vCPUs (AMD EPYC).", "Our DFT code, HSE06 single point with band energies (18 atoms, 50 k-points, bands at 3 k-points): 3.1 min on 32 vCPUs (AMD EPYC).", "Our DFT code, r²SCAN single point with band energies (18 atoms, 50 k-points, bands at 4 k-points): 15 s on 4 vCPUs (AMD EPYC).", "Our DFT code, r²SCAN DFPT Γ-point phonons, permittivity and Born charges with their ground state (18 atoms, 72 k-points, further k-points of its own for the field's response): 3.2 min on 16 vCPUs (AMD EPYC).", "pydefect, finite-size charge corrections, 27 runs: 2 to 3 s each on 4 vCPUs, summing to 56 s.", "Its runs, timed or not, include those on the perfect crystal, and the semilocal search for the defect's structures."]}}